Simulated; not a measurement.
{"formula": "SiC", "space_group": "P4_2/mnm", "property": "refractive index and optical absorption", "method": {"name": "r²SCAN by independent particles, moved to HSE06's gap, without excitons, local fields, phonons or spin–orbit coupling", "program": "dft", "known_error": "In our tests on 54 crystals with direct gaps over 1.2 eV, it missed the refractive index measured below the gap by 3% on average, while Abbe numbers were about a quarter too high, and absorption near the edge was often only half the measured."}, "notes": ["The onsets share the error of HSE06's gap. In our tests on 150 semiconductors to which it gave 1 to 4 eV, HSE06 missed the measured gap by 0.3 eV on average, and was up to about 1 eV too narrow in ionic ones.", "Coordinates of k are in the reciprocal axes of the conventional cell.", "The remaining notes are on the crystal's structure and ground state.", "The gap in r²SCAN is typically 20 to 30% too narrow, by our tests."], "caution": "The crystal's structure or ground state is in some doubt; see the notes after the results.", "structure": {"cell": {"a": 5.289, "c": 3.077}, "sites": [["Si", "4f", 0.1753, 0.1753, 0], ["C", "4g", 0.185, 0.815, 0]], "relaxed_in": "r²SCAN", "starting_structure": "a calculated one from the Alexandria database"}, "values": {"refractive_index_at_long_wavelengths": 2.47, "electronic_permittivity": 6.1, "refractive_index_at_589_nm": 2.54, "refractive_index_at_589_nm_by_polarisation": {"across c": 2.56, "along c": 2.5}, "birefringence_at_long_wavelengths": 0.053, "birefringence_at_589_nm": 0.062, "abbe_number": 30, "onset_of_direct_absorption_at_1_per_μm_eV": 4.79, "onset_above_band_gap_eV": 1.83, "onset_of_direct_absorption_at_10_per_μm_eV": 5.76, "direct_absorption_at_589_nm_per_μm": 0, "efficiency_of_an_ideal_solar_cell_0.5_μm_thick_by_direct_absorption_percent": 0.0}, "measured": ["Measured on SiC (phase not stated): electronic permittivity 6.7 (table mostly at 300 K).", "Measured on SiC (phase not stated): electronic permittivity 6.7 (approximate).", "Measured on SiC (zincblende, F-43m): electronic permittivity 6.48.", "Measured on SiC (wurtzite, P63mc): refractive index 2.648 (at 589.5 nm).", "Measured on SiC (hexagonal moissanite, P63mc): refractive index 2.648 (single crystal, at 589 nm, in the basal plane).", "Measured on SiC (hexagonal moissanite, P63mc): refractive index 2.691 (single crystal, at 589 nm, along c).", "Measured on SiC (6H, P63mc): refractive index 2.6 (visible range).", "Measured on SiC (hexagonal, P63mc): refractive index 2.65 (at 589 nm, in the basal plane, 298 K).", "Measured on SiC (moissanite, P63mc): refractive index 2.654 (single crystal, at 755 nm, along c).", "Measured on SiC (wurtzite, P63mc): refractive index 2.654.", "Measured on SiC (6H, P63mc): refractive index 2.68 (at 620 nm, along c, 293 K).", "Measured on SiC (moissanite, P63mc): size of the birefringence 0.043 (synthetic).", "Measured on SiC (phase not stated): size of the birefringence 0.043 (single crystal, at 589 nm).", "Measured on SiC (hexagonal (synthetic moissanite), P63mc): size of the birefringence 0.043 (single crystal, at 589 nm)."], "ground_state": {"method": "r²SCAN", "program": "dft", "energy_above_hull_meV_per_atom": 84, "magnetic_order": "none"}, "notes_on_the_results": {"notes": ["Every transition is moved up by 0.53 eV, which makes the least direct gap 3.83 eV, as in HSE06. The band gap in HSE06 is 2.96 eV, and without phonons nothing is absorbed between the two.", "The transition across r²SCAN's least direct gap, at a point near k = (0.05, 0.05, 0), is forbidden or nearly so: its Kane energy 2|p|²/m is under 0.01 eV. The first transition at that point whose mean Kane energy is 1 eV or more lies 1.74 eV higher.", "Direct absorption that is under 1 per μm, but can still matter in a thick piece, begins at the least direct gap of 3.83 eV.", "Some polarisation reaches 1 per μm at 4.75 eV, and at 5.17 eV all of them do, a spread of 0.42 eV. By axis, it is first reached at 4.75 eV across c and 5.17 eV along c.", "Up to 11 eV, the mean ε₂, smoothed by 0.1 eV, has peaks of 14 at 7.0 eV and 17 at 8.4 eV.", "Sunlight (AM1.5G) offers 2.1 mA/cm² above the band gap of 2.96 eV, of which a film 500 nm thick on a mirror, with no reflection at its front, absorbs 0.0 by direct transitions. With only the radiative loss of a perfect absorber with that gap, a film's efficiency would be 0.0%. With so indirect a gap a real film also absorbs with a phonon's help, as silicon does, and could be far more efficient.", "The remaining notes are on the crystal's structure and ground state.", "The crystal lies 84 meV per atom above another structure of this formula, a measured one (COD 9010158) in space group P6_3mc."]}, "run_times": {"this_property": ["HSE06 single point with band energies (8 atoms, 108 k-points, bands at 3 k-points): 10 s on 16 vCPUs (Intel Xeon).", "r²SCAN single point with independent-particle optics (8 atoms, 180 k-points, 45-point k-mesh for the optics, 38 bands, k·p interpolation between the k-points): 25 s on 4 vCPUs (Intel Xeon).", "r²SCAN single point with independent-particle optics (8 atoms, 180 k-points, 1 k-point for the optics, 13 empty bands): 9 s on 4 vCPUs (Intel Xeon).", "Together these used 4.9 vCPU-minutes."]}}